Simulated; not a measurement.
{"formula": "V2WO8", "space_group": "Cm", "property": "point defect", "of": {"defect": "interstitial V"}, "method": {"name": "HSE06 supercell at one k-point, with the atoms held where r²SCAN left them after a search in PBEsol, and corrected for its size", "program": "VASP 6.6.1, with our DFT code for the band gap and the permittivities, and pydefect 0.10.1 for the correction"}, "notes": ["Charges from +5 to +1 were calculated, in a supercell of 99 atoms whose images lie 11.0 Å apart. There, at one mean-value k-point, away from Γ, VASP relaxed 15 defect structures with PBEsol, and then, with r²SCAN, the best at each charge that the defect held. A relaxation stops, often at its first step in the second functional, once it is predicted to gain under 4 meV more in the first or 8 meV in the second, and that gain is counted. One that runs out of steps may have up to 50 meV left. The size correction (after Kumagai and Oba) uses a static permittivity of 6 to 127 by axis.", "Only its likeliest places were calculated, so a lower one may have been missed. Only the nearest neighbours are listed, so longer bonds may be left out.", "In such a compound of V and W, HSE06's gap may be too wide as well as too narrow, and the levels' depths err with it.", "The remaining notes are on the crystal's structure and ground state.", "The gap in r²SCAN is typically 20 to 30% too narrow, by our tests."], "caution": "Some of these results are doubtful; see the notes after them.", "structure": {"cell": {"a": 18.967, "b": 3.665, "c": 4.107, "beta": 90.12}, "sites": [["V", "2a", 0, 0, 0], ["V", "2a", 0.3792, 0, 0.2066], ["W", "2a", 0.1899, 0, 0.0252], ["O", "2a", 0.0007, 0, 0.6158], ["O", "2a", 0.0908, 0, 0.0978], ["O", "2a", 0.1898, 0, 0.6052], ["O", "2a", 0.2884, 0, 0.1023], ["O", "2a", 0.3777, 0, 0.5907], ["O", "2a", 0.4806, 0, 0.0955], ["O", "2a", 0.6894, 0, 0.1147], ["O", "2a", 0.8981, 0, 0.112]], "relaxed_in": "r²SCAN", "starting_structure": "a calculated one from the Alexandria database"}, "values": {"host_band_gap_eV": 2.67, "stable_charges": null, "transition_levels": [{"charges": "+5/+4", "above_valence_band_eV": 1.56, "below_conduction_band_eV": 1.11}, {"charges": "+4/+3", "above_valence_band_eV": null, "below_conduction_band_eV": null}, {"charges": "+3/+2", "above_valence_band_eV": null, "below_conduction_band_eV": null}, {"charges": "+2/+1", "above_valence_band_eV": null, "below_conduction_band_eV": null}, {"charges": "+1/0", "above_valence_band_eV": null, "below_conduction_band_eV": null}]}, "ground_state": {"method": "r²SCAN", "program": "our DFT code", "energy_above_hull_meV_per_atom": 25, "magnetic_order": "none"}, "notes_on_the_results": {"notes": ["VASP then ran HSE06 on two of the defect's structures and on the perfect cell, with the atoms held. Those are the states that were stable in r²SCAN or might become so, with any other spin that lay lowest in PBEsol but that neither of the two could hold, and the hybrid hasn't tested any other charge. The valence-band top is the perfect cell's highest level, moved by r²SCAN's step from its k-point to the true top, and the gap of 2.7 eV is HSE06's by our DFT code. These values leave out spin–orbit coupling, which hardly changes the ground state's gap.", "As the Fermi level rises through the gap, the defect's charge seems to go from +5 to +4, then +3, then +2, then +1, then 0. (+5/+4) lies 1.56 eV above the valence-band top and 1.11 eV below the conduction-band bottom. (+4/+3) isn't settled: at a charge of +3, a further electron may well be held like the one before it, but this method can't show by how much. (+3/+2) isn't settled: at a charge of +3, a further electron may well be held like the one before it, but this method can't show by how much. (+2/+1) isn't settled: at a charge of +2, a further electron may well be held like the one before it, but this method can't show by how much. (+1/0) isn't settled: at a charge of +1, a further electron may well be held like the one before it, but this method can't show by how much. It isn't known whether the defect can turn negative.", "Counting from the valence-band top, the study from r²SCAN's energies, in the same gap, has (+5/+4) at 2.24 eV; (+4/+3) not settled; (+3/+2) not settled; (+2/+1) not settled; (+1/0) not settled. That study's energy at a charge of +4 isn't plain r²SCAN's, whose self-interaction tends to spread a carrier. The trapped electron's energy is taken from its orbital, as calculated in the same structure without that carrier. Not all of that study's levels are settled.", "At a charge of +4, with one unpaired electron and 81% of the atoms' spin on one V, it has 4 O at 1.64 to 2.00 Å, and one O atom has moved 1.1 Å towards it. At a charge of +5, it has 4 O at 1.64 to 1.95 Å, and one O atom has moved 1.3 Å towards it.", "At a charge of +5, HSE06 leaves a force of 2.1 eV/Å, net of any in the perfect cell, on an atom, so that state might gain up to some tenths of an eV by relaxing. With self-interaction taken out, the study in r²SCAN traps an electron 0.42 eV from the conduction-band bottom, at a charge of +4. Methods can differ by half an eV or more on such a carrier, even on one structure.", "Where V has a partly filled d or f shell, its levels are less sure, since its structures and spins come from semilocal functionals, and a hybrid too can misplace such a shell. At a charge of +5 the correction for the cell's size is 0.4 eV. It takes the charge as a point, and hasn't been tested here at so high a charge, so what rests on that state is less sure than usual."], "on_the_method": {"known_error": "This sort of defect wasn't checked systematically, but donors' levels deeper than 0.1 eV were 0.3 eV from measured ones on average, and anion vacancies' 0.5 eV."}}, "run_times": {"this_property": ["Our DFT code, r²SCAN single point (11 atoms, 60 k-points): 7 s on 4 vCPUs (AMD EPYC).", "Our DFT code, HSE06 single point with band energies (11 atoms, 64 k-points, bands at 5 k-points): 89 s on 16 vCPUs (AMD EPYC).", "Our DFT code, r²SCAN single point with band energies (11 atoms, 189 k-points, bands at 4 k-points): 16 s on 4 vCPUs (AMD EPYC).", "Our DFT code, r²SCAN DFPT Γ-point phonons, permittivity and Born charges with their ground state (11 atoms, 100 k-points, further k-points of its own for the field's response): 35 s on 16 vCPUs (AMD EPYC).", "Our DFT code, r²SCAN DFPT Γ-point phonons with their ground state (11 atoms, 432 k-points): 59 s on 16 vCPUs (AMD EPYC).", "pydefect, finite-size charge corrections, 26 runs: 2 to 13 s each on 4 vCPUs, summing to 1.8 min.", "Its runs, timed or not, include those on the perfect crystal, and the semilocal search for the defect's structures."]}}